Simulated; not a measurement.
{"formula": "Fe2O3", "space_group": "R-3c", "property": "relaxed structure and ground state", "method": {"name": "r²SCAN", "program": "dft", "in_general": "The crystal is relaxed with density functional theory in a plane-wave PAW code, using r²SCAN, a meta-GGA functional, with spin. DFT starts from a learned potential's guess (PET-MAD or PET-OMat) where that lies near the starting structure, and from the starting structure too where the guess goes far. A few collinear magnetic orders are tried wherever a moment survives, and the relaxation keeps the starting symmetry unless such an order lowers it. All this is at 0 K, for perfectly ordered crystals, without zero-point energy, spin–orbit coupling, a Hubbard U or long-range dispersion forces."}, "values": {"volume_Å3_per_atom": 9.96, "density_g_per_cm3": 5.32, "formation_energy_eV_per_atom": -1.688, "cohesive_energy_eV_per_atom": 5.26, "band_gap_eV": 1.52, "least_direct_gap_eV": 1.53, "magnetic_order": "antiferromagnetic", "net_spin_moment_μB_per_formula_unit": 0.0, "largest_atomic_spin_moment_μB": 3.7}, "structure": {"cell": {"a": 5.008, "c": 13.759}, "sites": [["Fe", "12c", 0, 0, 0.1443], ["O", "18e", 0.3075, 0, 0.25]], "relaxed_in": "r²SCAN", "starting_structure": "a measured one from the Crystallography Open Database", "before_relaxation": {"space_group": "R-3c", "cell": {"a": 5.036, "c": 13.747}, "sites": [["Fe", "12c", 0, 0, 0.1448], ["O", "18e", 0.3061, 0, 0.25]]}}, "measured": ["Measured at an unlisted temperature: a = 5.036 Å and c = 13.747 Å (Maslen et al., Acta Crystallographica B, 1994; COD 2101167). The relaxed volume is 1.0% smaller. In the measured cell, the relaxed fractional coordinates put every atom within 0.01 Å of its measured place."], "notes_on_the_results": {"notes": ["Relaxed Fe₂O₃: space group R-3c, 10 atoms in the primitive cell, 9.96 Å³ per atom, 5.32 g/cm³", "Neighbours: Fe has 6 O (3 at 1.93 and 3 at 2.12 Å) [FeO₆ octahedron, angles 78 to 103°]. O has 4 Fe (2 at 1.93 and 2 at 2.12 Å). The shortest Fe–Fe distance is 2.91 Å.", "Formation energy: −1.688 eV per atom, from ferromagnetic bcc Fe (space group Im-3m) and O₂ molecules.", "Magnetism: antiferromagnetic, with no net moment. Spins are opposed in all of the Fe–Fe pairs at 2.91 Å and in none at 2.96 Å. The moments within atomic spheres, whose radii are about 0.4 of each atom's shortest bond and so grow with it, are Fe ±3.70 μB.", "This is the lowest state found from 13 collinear starts. On the structure relaxed from parallel spins, rougher runs with fewer k-points give the states these energies in meV per Fe, by the share of Fe–Fe pairs that are opposed: this order (all at 2.90 Å, none at 3.00 Å and all at 3.73 Å), −370; none at 2.90 Å, half at 3.00 Å and half at 3.73 Å, −276; none at 2.90 Å, 2/3 at 3.00 Å and 2/3 at 3.73 Å, −255; none at 2.90 Å, all at 3.00 Å and all at 3.73 Å, −226; parallel, 0. With each relaxed and with the full k-points, this state lies 398 meV per Fe below parallel spins. The list leaves out further states, from −209 up.", "Band gap (r²SCAN): 1.52 eV, indirect, from a point near k = (0.17, 0.41, 0.11) to a point near k = (0.25, 0.33, 0.67). The least direct gap is 1.53 eV, at a point near k = (0.14, 0.41, 0.09). Here k is in the reciprocal axes of the conventional cell."]}, "run_times": {"this_calculation": ["r²SCAN single point, 18 runs: from 3 s (10 atoms, 5×5×5 k-mesh, light settings) to 24 s (20 atoms, 64 k-points, spin-polarised, light settings) on 4 vCPUs, summing to 2.7 min.", "r²SCAN relaxation, 2 runs (10 atoms, spin-polarised): 12 s (108 k-points, 7 steps) and 24 s (6×6×6 k-mesh, 6 steps) on 4 vCPUs.", "r²SCAN single point with band energies, 3 runs (10 atoms, 432 k-points, spin-polarised): from 6 s (bands at 94 k-points) to 8 s (bands at 60 k-points) on 16 vCPUs, summing to 21 s.", "Together these used 19 vCPU-minutes."]}}